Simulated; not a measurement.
{"formula": "Cu2AuF8", "space_group": "P-1", "property": "Bader charges", "method": {"name": "r²SCAN+U+rVV10 (U = 3 eV on Cu), with Bader's analysis of the density", "program": "our DFT code", "known_error": "In our tests on over 100 crystals, our DFT code's and VASP's mean charges of an element differed by 0.01 e in the median, and by about 0.3 e at most, in perchlorates, where our DFT code's match a calculation with all the electrons."}, "notes": ["Sites are numbered by element in the order of the structure's list, and are given only where an element's atoms differ by 0.05 e or more.", "A Bader charge is not an oxidation state: in a salt it's usually smaller, and in an alloy it also counts how the atoms share the space.", "Our own script averages the atoms' charges, and gives any maximum of the density on a bond between two like atoms of a non-metal or metalloid to those atoms.", "Electrons between the atoms, as in an electride, count as an atom's unless the density has a maximum there.", "The values leave out spin–orbit coupling.", "The remaining notes are on the crystal's structure and ground state.", "r²SCAN+U+rVV10 can choose the wrong magnetic order, or give one to a crystal that really has none.", "With a U, an order of the d orbitals can distort a crystal far more than it really does."], "caution": "The crystal's structure or ground state is in some doubt; see the notes after the results.", "values": {"mean_charges_e": {"Cu": 1.61, "Au": 1.63, "F": -0.61}, "charges_of_unlike_sites_e": {"F1": -0.65, "F2": -0.57, "F3": -0.56, "F4": -0.65}, "mean_basin_volumes_Å3": {"Cu": 7.8, "Au": 16.2, "F": 13.5}}, "structure": {"cell": {"a": 5.026, "b": 5.25, "c": 5.707, "alpha": 82.73, "beta": 89.53, "gamma": 69.83}, "sites": [["Cu", "2i", 0.2435, 0.4996, 0.6285], ["Au", "1a", 0, 0, 0], ["F", "2i", 0.14, 0.2794, 0.4259], ["F", "2i", 0.1847, 0.2671, 0.9224], ["F", "2i", 0.3008, 0.7434, 0.8424], ["F", "2i", 0.3664, 0.702, 0.3525]], "relaxed_in": "r²SCAN+U+rVV10 (U = 3 eV on Cu)", "starting_structure": "a calculated one from the Alexandria database"}, "ground_state": {"method": "r²SCAN+U+rVV10", "program": "our DFT code", "energy_above_hull_meV_per_atom": 55, "magnetic_order": "antiferromagnetic", "kind_of_order_is_decided_in_this_method": false}, "notes_on_the_results": {"notes": ["The remaining notes are on the crystal's structure and ground state.", "The crystal's relaxation began in space group C2/m with 11 atoms in the primitive cell, and didn't keep that symmetry.", "The magnetic order is undecided, since a start with parallel spins from this structure ends lower.", "Against the structure on which the magnetic orders were first compared, the lowest one's relaxation strains the crystal by up to 22.6% and shifts atoms by up to 1.07 Å.", "Relaxed from the crystal's structure, a start with parallel spins ends as low or lower, so the magnetic order is in doubt.", "The ground state's Fermi level lies about 0.1 eV above a gap of about 0.7 eV, with 2 electrons between them for every 22 atoms, and about 0.1 eV below a gap of about 1.2 eV, with 2 holes between them for every 22 atoms.", "The crystal comes out as a metal with its U, which suits insulators: a U favours moments, and an order of charges or orbitals that would open a gap can be missed."]}, "run_times": {"this_property": ["Our DFT code, r²SCAN+U+rVV10 single point with Bader charges (22 atoms, 160 k-points, spin-polarised): 63 s on 16 vCPUs (AMD EPYC)."]}}